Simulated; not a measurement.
{"material": "Mg₂Y on AlN(10-10)", "family": "contacts to nitride semiconductors", "design": {"semiconductor": "AlN", "face": "(10-10)", "contact": "Mg2Y"}, "name": "Mg₂Y on AlN(10-10)", "semiconductor": "AlN", "semiconductor_face": "(10-10)", "contact": "Mg2Y", "contact_structure": "relaxed from COD 1538856", "contact_space_group": "P6_3/mmc", "spin": "none, so any magnetic order is left out", "terminating_element": null, "segregated_element": null, "method": "Periodic cells of alternating semiconductor and contact, each with two interfaces and its own orientation of the contact, which takes the strain. The learned potential PET-MAD chose each cell's endings and arrangement. Our DFT code then relaxed all but the semiconductor's middle in r²SCAN (PAW, 480 eV). A barrier joins r²SCAN's Fermi level to the bulk's HSE06 band edges through the electrostatic potential in that middle, with spin–orbit coupling in the valence edge. It and the interface energy are means of the cell's two interfaces. The interface energy is against the bulk semiconductor and the strained contact, whose strain energy is the learned potential's, at the chemical potentials given, which are in the middle of any range that is left free, and against the pure element for any added atoms. That with no reservoir has each cell at the potentials that favour it least, of those that the two crystals allow. A relaxation has settled once its forces are under 0.12 eV/Å and the next step promises under 0.03 eV, or once they are under 0.35 eV/Å and two steps have gained under 0.03 eV.", "check_against_measurements": {"summary": "This method failed its comparison with measurements on such contacts. Against published electron barriers of 13 contacts on GaN and AlN, it was 1.16 eV off (root mean square), though studies of n-type and p-type layers differ by more than that among themselves. Within one study, the difference between two contacts was 1.00 eV off, which is worse than the 0.42 eV of predicting none. AlGaN₂, BN, most compounds and interface energies are unchecked. That comparison came before the search was made to favour stoichiometric faces, and a rerun of most of its cases was still worse than predicting none. The calculated gaps of GaN and AlN are 3.15 and 5.61 eV, against a measured 3.43 (Liu et al., MRS Proceedings) and 6.02 (Physical Review B 82, 075208, 2010). So these values are this method's, and aren't known to be a real contact's.", "properties": {}}, "notes": ["every interface is clean and at 0 K; the search lets the outer 3 to 4 Å of each crystal mix, which for a reactive metal can take up most or all of the contact, as that may be only 11 Å thick", "the search is short and can miss the lowest arrangement, and the barriers have no image lowering or band bending", "the k-mesh is shifted to leave out the zone's centre, so states at a band's very edge aren't sampled; a negative barrier means that the Fermi level lies in the band, and its size is rough", "VASP supplied the band edges' small steps from the k-mesh to the true extrema, and the spin–orbit shift", "in choosing the cells, any more or less N than a stoichiometric face has was priced at whichever end of the semiconductor's range of chemical potentials favours it least"], "electron_barrier_eV": 2.14, "hole_barrier_eV": 3.47, "hse06_band_gap_eV": 5.61, "interface_energy_J_per_m2": 1.32, "interface_energy_with_no_reservoir_J_per_m2": 1.37, "values_are": "means over the cells", "cells_without_a_result": 0, "barrier_standard_error_eV": 0.19, "barrier_standard_error_is": "from the 0.27 eV by which such a contact's cells usually scatter", "chemical_potentials_against_the_elements_eV": {"Al": -1.63, "N": -1.63, "Mg": -0.09, "Y": -0.18}, "cells": [{"contact_face": "(0001)", "contact_strains_percent": [2.6, -5.1], "area_angstrom2": 30.9, "formula": "Al36Mg13N36Y8", "electron_barrier_eV": 2.22, "hole_barrier_eV": 3.39, "interface_energy_J_per_m2": 1.24, "k_mesh": [6, 6, 1], "largest_force_eV_per_angstrom": 0.059, "relaxation_settled": true, "thickest_mixed_layer_angstrom": 0.0, "contact_atoms": 21, "contact_atoms_over_3.6_angstrom_from_the_semiconductors": 15, "structure_from_the_learned_potential": {"lattice_angstrom": [[3.106, 4.974, 0.0], [-3.106, 4.974, 0.0], [-1.559, 2.569, 41.902]], "species": ["Mg", "Mg", "Mg", "Y", "Mg", "Y", "N", "N", "Al", "Al", "Al", "N", "N", "Al", "N", "Al", "Al", "N", "N", "N", "Al", "Al", "Al", "N", "Al", "N", "Al", "N", "Al", "N", "Al", "N", "Al", "N", "Al", "N", "Al", "N", "Al", "N", "Al", "N", "Al", "N", "Al", "N", "Al", "N", "Al", "N", "Al", "N", "Al", "N", "Al", "N", "Al", "N", "Al", "N", "Al", "N", "Al", "Al", "N", "N", "N", "Al", "Al", "N", "Al", "N", "N", "Al", "Al", "Al", "N", "N", "Y", "Mg", "Y", "Mg", "Mg", "Mg", "Y", "Mg", "Y", "Mg", "Mg", "Mg", "Y", "Mg", "Y"], "cartesian_positions_angstrom": [[-1.546, 3.687, -16.017], [-0.031, 1.26, -15.963], [0.041, 6.233, -15.966], [1.556, 3.73, -13.708], [-1.547, 5.401, -13.638], [1.559, 7.094, -12.957], [-0.028, 3.02, -11.277], [0.024, 7.994, -11.278], [-0.003, 9.888, -11.22], [0.001, 4.915, -11.219], [-1.554, 7.416, -10.389], [-1.554, 5.527, -10.335], [1.552, 5.594, -10.33], [1.551, 7.497, -10.208], [1.552, 3.064, -8.579], [-1.554, 4.996, -8.5], [1.552, 4.961, -8.51], [-1.554, 3.103, -8.48], [0.006, 5.572, -7.633], [-0.008, 0.599, -7.633], [-0.013, 7.469, -7.613], [0.011, 2.495, -7.614], [0.002, 4.987, -5.818], [0.004, 3.088, -5.839], [-0.001, 0.013, -5.818], [-0.004, 8.062, -5.838], [-1.553, 2.501, -4.931], [1.553, 5.576, -4.931], [1.553, 2.501, -4.931], [-1.553, 5.576, -4.931], [1.553, 4.988, -3.138], [1.553, 3.089, -3.138], [-1.553, 4.988, -3.138], [-1.553, 3.089, -3.138], [0.0, 2.501, -2.242], [0.0, 0.602, -2.242], [0.0, 7.475, -2.242], [0.0, 5.576, -2.242], [0.0, 0.014, -0.448], [0.0, 8.062, -0.448], [0.0, 4.988, -0.448], [0.0, 3.089, -0.448], [1.553, 2.501, 0.448], [-1.553, 5.576, 0.448], [-1.553, 2.501, 0.448], [1.553, 5.576, 0.448], [-1.553, 4.988, 2.242], [-1.553, 3.089, 2.242], [1.553, 4.988, 2.242], [1.553, 3.089, 2.242], [0.0, 7.475, 3.138], [0.0, 5.576, 3.138], [0.0, 2.501, 3.138], [0.0, 0.602, 3.138], [0.0, 4.988, 4.931], [0.0, 3.089, 4.931], [0.0, 0.014, 4.931], [0.0, 8.062, 4.931], [-1.554, 2.502, 5.819], [1.548, 5.577, 5.837], [1.554, 2.502, 5.819], [-1.549, 5.577, 5.837], [-1.54, 4.984, 7.612], [1.541, 4.984, 7.612], [1.561, 3.087, 7.634], [-1.558, 3.087, 7.634], [0.001, 0.619, 8.476], [0.002, 7.447, 8.51], [0.001, 2.514, 8.505], [0.0, 5.551, 8.577], [0.002, 9.979, 10.2], [0.003, 8.077, 10.33], [0.001, 3.047, 10.34], [0.001, 4.936, 10.391], [-1.55, 7.408, 11.225], [1.552, 7.407, 11.229], [1.584, 5.511, 11.27], [-1.582, 5.514, 11.272], [-0.002, 9.658, 12.952], [-0.005, 2.978, 13.645], [-0.005, 6.292, 13.774], [1.586, 3.823, 15.98], [-1.589, 3.821, 15.981], [0.005, 1.275, 16.038], [-0.001, 6.321, 17.797], [0.0, 3.011, 18.473], [-0.001, 9.633, 19.122], [0.0, 4.705, 20.96], [1.516, 7.141, 20.962], [-1.518, 7.143, 20.962], [-0.001, 9.637, 22.798], [0.0, 3.014, 23.45], [0.0, 6.326, 24.121]]}, "structure_relaxed_in_r2scan": {"lattice_angstrom": [[3.106, 4.974, 0.0], [-3.106, 4.974, 0.0], [-1.555, 2.437, 41.851]], "species": ["Mg", "Mg", "Mg", "Y", "Mg", "Y", "N", "N", "Al", "Al", "Al", "N", "N", "Al", "N", "Al", "Al", "N", "N", "N", "Al", "Al", "Al", "N", "Al", "N", "Al", "N", "Al", "N", "Al", "N", "Al", "N", "Al", "N", "Al", "N", "Al", "N", "Al", "N", "Al", "N", "Al", "N", "Al", "N", "Al", "N", "Al", "N", "Al", "N", "Al", "N", "Al", "N", "Al", "N", "Al", "N", "Al", "Al", "N", "N", "N", "Al", "Al", "N", "Al", "N", "N", "Al", "Al", "Al", "N", "N", "Y", "Mg", "Y", "Mg", "Mg", "Mg", "Y", "Mg", "Y", "Mg", "Mg", "Mg", "Y", "Mg", "Y"], "cartesian_positions_angstrom": [[-1.552, 3.851, -16.042], [-0.026, 1.447, -15.99], [0.029, 6.42, -15.99], [1.554, 3.86, -13.843], [-1.552, 5.489, -13.673], [1.554, 7.176, -12.974], [-0.032, 3.035, -11.258], [0.032, 8.009, -11.259], [0.002, 9.904, -11.244], [-0.001, 4.931, -11.244], [-1.553, 7.428, -10.405], [-1.553, 5.535, -10.324], [1.553, 5.585, -10.321], [1.553, 7.491, -10.216], [1.553, 3.064, -8.562], [-1.553, 4.996, -8.516], [1.553, 4.963, -8.529], [-1.553, 3.101, -8.471], [0.006, 5.57, -7.626], [-0.006, 0.597, -7.626], [-0.012, 7.468, -7.62], [0.012, 2.495, -7.62], [0.001, 4.986, -5.828], [0.004, 3.087, -5.83], [-0.001, 0.013, -5.828], [-0.004, 8.061, -5.83], [-1.553, 2.501, -4.931], [1.553, 5.576, -4.931], [1.553, 2.501, -4.931], [-1.553, 5.576, -4.931], [1.553, 4.988, -3.138], [1.553, 3.089, -3.138], [-1.553, 4.988, -3.138], [-1.553, 3.089, -3.138], [0.0, 2.501, -2.242], [0.0, 0.602, -2.242], [0.0, 7.475, -2.242], [0.0, 5.576, -2.242], [0.0, 0.014, -0.448], [0.0, 8.062, -0.448], [0.0, 4.988, -0.448], [0.0, 3.089, -0.448], [1.553, 2.501, 0.448], [-1.553, 5.576, 0.448], [-1.553, 2.501, 0.448], [1.553, 5.576, 0.448], [-1.553, 4.988, 2.242], [-1.553, 3.089, 2.242], [1.553, 4.988, 2.242], [1.553, 3.089, 2.242], [0.0, 7.475, 3.138], [0.0, 5.576, 3.138], [0.0, 2.501, 3.138], [0.0, 0.602, 3.138], [0.0, 4.988, 4.931], [0.0, 3.089, 4.931], [0.0, 0.014, 4.931], [0.0, 8.062, 4.931], [-1.554, 2.498, 5.829], [1.548, 5.572, 5.829], [1.554, 2.498, 5.829], [-1.548, 5.572, 5.829], [-1.541, 4.976, 7.619], [1.541, 4.976, 7.619], [1.558, 3.078, 7.627], [-1.558, 3.078, 7.627], [-0.0, 0.609, 8.468], [-0.0, 7.441, 8.528], [-0.0, 2.504, 8.519], [-0.0, 5.543, 8.56], [-0.0, 9.962, 10.208], [-0.0, 8.058, 10.322], [-0.0, 3.042, 10.33], [-0.0, 4.934, 10.405], [-1.553, 7.405, 11.248], [1.552, 7.405, 11.248], [1.59, 5.512, 11.25], [-1.59, 5.511, 11.25], [-0.0, 9.697, 12.968], [-0.0, 3.033, 13.676], [-0.0, 6.395, 13.931], [1.581, 3.941, 16.014], [-1.582, 3.941, 16.014], [-0.0, 1.376, 16.053], [-0.0, 6.459, 17.777], [-0.0, 3.139, 18.464], [-0.0, 9.774, 19.152], [-0.0, 4.831, 20.942], [1.519, 7.269, 20.936], [-1.52, 7.269, 20.936], [-0.001, 9.75, 22.723], [-0.001, 3.108, 23.412], [-0.0, 6.418, 24.101]]}}, {"contact_face": "(10-10)", "contact_strains_percent": [2.6, 0.9], "area_angstrom2": 61.8, "formula": "Al72Mg26N72Y14", "electron_barrier_eV": 2.06, "hole_barrier_eV": 3.55, "interface_energy_J_per_m2": 1.4, "rough_electron_barriers_at_the_semiconductors_upper_and_lower_faces_from_the_field_in_its_middle_eV": [2.0, 2.11], "k_mesh": [4, 4, 1], "largest_force_eV_per_angstrom": 0.011, "relaxation_settled": true, "thickest_mixed_layer_angstrom": 0.0, "contact_atoms": 40, "contact_atoms_over_3.6_angstrom_from_the_semiconductors": 26, "structure_from_the_learned_potential": {"lattice_angstrom": [[6.212, 0.0, 0.0], [0.0, 9.947, 0.0], [1.559, 2.447, 41.482]], "species": ["Mg", "Mg", "Mg", "Mg", "Mg", "Mg", "Mg", "Y", "Y", "Mg", "Mg", "N", "N", "N", "N", "Al", "Al", "Al", "Al", "N", "N", "N", "N", "Al", "Al", "Al", "Al", "N", "Al", "Al", "Al", "N", "Al", "N", "N", "N", "N", "N", "N", "Al", "Al", "Al", "Al", "Al", "N", "Al", "N", "Al", "N", "Al", "N", "Al", "N", "Al", "N", "Al", "N", "Al", "N", "Al", "N", "Al", "N", "Al", "N", "Al", "N", "Al", "N", "Al", "N", "Al", "N", "Al", "N", "Al", "N", "Al", "N", "Al", "N", "Al", "N", "Al", "N", "Al", "N", "Al", "N", "Al", "N", "Al", "N", "Al", "N", "Al", "N", "Al", "N", "Al", "N", "Al", "N", "Al", "N", "Al", "N", "Al", "N", "Al", "N", "Al", "N", "Al", "N", "Al", "N", "Al", "N", "Al", "N", "Al", "N", "Al", "Al", "Al", "Al", "N", "N", "N", "N", "N", "N", "Al", "N", "Al", "Al", "N", "Al", "Al", "Al", "Al", "N", "N", "Al", "N", "N", "N", "Al", "N", "Al", "N", "N", "Al", "Al", "Y", "Y", "Y", "Y", "Mg", "Mg", "Mg", "Mg", "Mg", "Mg", "Mg", "Y", "Y", "Mg", "Mg", "Y", "Y", "Mg", "Mg", "Mg", "Mg", "Mg", "Mg", "Y", "Y", "Mg", "Mg", "Y", "Y"], "cartesian_positions_angstrom": [[6.148, 5.244, -16.287], [3.173, 5.241, -16.291], [1.56, 7.71, -15.622], [1.557, 2.772, -15.592], [3.195, 0.259, -14.472], [6.131, 0.257, -14.469], [1.556, 5.243, -13.765], [4.66, 3.272, -13.32], [4.66, 7.064, -13.236], [1.554, 8.13, -12.827], [1.557, 2.22, -12.769], [-0.0, 3.029, -11.285], [3.103, 3.029, -11.286], [3.095, 8.021, -11.277], [0.008, 8.02, -11.277], [3.127, 9.935, -11.26], [6.189, 9.934, -11.259], [0.003, 4.956, -11.25], [3.1, 4.957, -11.25], [1.552, 0.611, -10.366], [4.658, 5.596, -10.34], [4.658, 0.566, -10.344], [1.552, 5.532, -10.318], [4.658, 2.459, -10.322], [4.658, 7.496, -10.282], [1.552, 7.414, -10.276], [1.552, 2.522, -10.238], [4.658, 3.076, -8.553], [1.552, 9.949, -8.521], [4.658, 4.977, -8.517], [4.658, 9.952, -8.506], [1.552, 8.051, -8.531], [1.552, 4.978, -8.493], [4.658, 8.063, -8.519], [1.552, 3.087, -8.495], [3.102, 0.597, -7.642], [0.001, 0.597, -7.642], [3.11, 5.57, -7.634], [6.206, 5.57, -7.634], [6.21, 7.466, -7.608], [3.107, 7.466, -7.608], [3.114, 2.493, -7.608], [6.203, 2.493, -7.608], [3.105, 0.013, -5.819], [3.106, 8.062, -5.84], [3.108, 4.986, -5.816], [3.108, 3.088, -5.839], [6.213, 0.013, -5.819], [6.212, 8.062, -5.84], [6.21, 4.986, -5.816], [6.209, 3.087, -5.839], [1.553, 7.475, -4.931], [1.553, 5.576, -4.931], [1.553, 2.501, -4.931], [1.553, 0.602, -4.931], [4.659, 7.475, -4.931], [4.659, 5.576, -4.931], [4.659, 2.501, -4.931], [4.659, 0.602, -4.931], [4.659, 0.014, -3.138], [4.659, 8.062, -3.138], [4.659, 4.988, -3.138], [4.659, 3.089, -3.138], [1.553, 0.014, -3.138], [1.553, 8.062, -3.138], [1.553, 4.988, -3.138], [1.553, 3.089, -3.138], [3.106, 7.475, -2.242], [3.106, 5.576, -2.242], [3.106, 2.501, -2.242], [3.106, 0.602, -2.242], [6.212, 7.475, -2.242], [6.212, 5.576, -2.242], [6.212, 2.501, -2.242], [6.212, 0.602, -2.242], [6.212, 0.014, -0.448], [6.212, 8.062, -0.448], [6.212, 4.988, -0.448], [6.212, 3.089, -0.448], [3.106, 0.014, -0.448], [3.106, 8.062, -0.448], [3.106, 4.988, -0.448], [3.106, 3.089, -0.448], [4.659, 7.475, 0.448], [4.659, 5.576, 0.448], [4.659, 2.501, 0.448], [4.659, 0.602, 0.448], [1.553, 7.475, 0.448], [1.553, 5.576, 0.448], [1.553, 2.501, 0.448], [1.553, 0.602, 0.448], [1.553, 0.014, 2.242], [1.553, 8.062, 2.242], [1.553, 4.988, 2.242], [1.553, 3.089, 2.242], [4.659, 0.014, 2.242], [4.659, 8.062, 2.242], [4.659, 4.988, 2.242], [4.659, 3.089, 2.242], [6.212, 7.475, 3.138], [6.212, 5.576, 3.138], [6.212, 2.501, 3.138], [6.212, 0.602, 3.138], [3.106, 7.475, 3.138], [3.106, 5.576, 3.138], [3.106, 2.501, 3.138], [3.106, 0.602, 3.138], [3.106, 0.014, 4.931], [3.106, 8.062, 4.931], [3.106, 4.988, 4.931], [3.106, 3.089, 4.931], [6.212, 0.014, 4.931], [6.212, 8.062, 4.931], [6.212, 4.988, 4.931], [6.212, 3.089, 4.931], [1.554, 7.474, 5.82], [1.552, 5.577, 5.84], [1.55, 2.501, 5.817], [1.548, 0.602, 5.838], [4.658, 7.474, 5.82], [4.659, 5.577, 5.84], [4.662, 2.501, 5.817], [4.663, 0.602, 5.837], [4.676, 9.952, 7.602], [1.538, 9.952, 7.602], [4.668, 4.982, 7.606], [1.546, 4.982, 7.607], [1.547, 3.086, 7.638], [4.668, 3.086, 7.638], [4.658, 8.056, 7.646], [1.556, 8.056, 7.646], [3.107, 0.608, 8.463], [3.107, 5.57, 8.521], [3.108, 2.494, 8.485], [0.0, 5.569, 8.533], [0.001, 7.461, 8.514], [3.108, 7.469, 8.525], [6.212, 0.585, 8.561], [0.002, 2.485, 8.529], [3.109, 0.076, 10.196], [3.109, 4.899, 10.236], [0.002, 4.978, 10.298], [6.212, 8.026, 10.347], [3.109, 3.02, 10.32], [0.002, 9.925, 10.344], [0.004, 3.084, 10.36], [3.11, 8.108, 10.38], [1.571, 5.514, 11.255], [1.514, 7.439, 11.256], [4.642, 5.51, 11.259], [4.702, 7.437, 11.264], [1.561, 0.539, 11.28], [4.655, 0.542, 11.284], [4.654, 2.468, 11.29], [1.564, 2.466, 11.292], [3.103, 9.48, 12.831], [3.101, 5.662, 12.969], [6.208, 4.448, 13.413], [6.206, 0.866, 13.501], [3.099, 2.678, 13.911], [4.794, 7.671, 14.772], [1.43, 7.672, 14.787], [3.114, 0.265, 15.84], [3.11, 5.132, 15.978], [4.734, 2.705, 16.471], [1.477, 2.702, 16.47], [0.004, 9.564, 17.313], [0.002, 5.805, 17.31], [3.114, 7.704, 17.428], [0.006, 2.723, 19.06], [3.109, 4.567, 19.188], [3.112, 0.879, 19.13], [4.636, 7.692, 19.964], [1.591, 7.691, 19.965], [0.011, 0.233, 20.849], [0.01, 5.203, 20.862], [1.592, 2.716, 21.751], [4.637, 2.714, 21.752], [3.114, 9.549, 22.574], [3.115, 5.839, 22.592], [0.011, 7.696, 22.636], [3.117, 2.721, 24.307], [0.009, 4.571, 24.358], [0.011, 0.859, 24.383]]}, "structure_relaxed_in_r2scan": {"lattice_angstrom": [[6.212, 0.0, 0.0], [0.0, 9.947, 0.0], [1.557, 2.441, 41.459]], "species": ["Mg", "Mg", "Mg", "Mg", "Mg", "Mg", "Mg", "Y", "Y", "Mg", "Mg", "N", "N", "N", "N", "Al", "Al", "Al", "Al", "N", "N", "N", "N", "Al", "Al", "Al", "Al", "N", "Al", "Al", "Al", "N", "Al", "N", "N", "N", "N", "N", "N", "Al", "Al", "Al", "Al", "Al", "N", "Al", "N", "Al", "N", "Al", "N", "Al", "N", "Al", "N", "Al", "N", "Al", "N", "Al", "N", "Al", "N", "Al", "N", "Al", "N", "Al", "N", "Al", "N", "Al", "N", "Al", "N", "Al", "N", "Al", "N", "Al", "N", "Al", "N", "Al", "N", "Al", "N", "Al", "N", "Al", "N", "Al", "N", "Al", "N", "Al", "N", "Al", "N", "Al", "N", "Al", "N", "Al", "N", "Al", "N", "Al", "N", "Al", "N", "Al", "N", "Al", "N", "Al", "N", "Al", "N", "Al", "N", "Al", "N", "Al", "Al", "Al", "Al", "N", "N", "N", "N", "N", "N", "Al", "N", "Al", "Al", "N", "Al", "Al", "Al", "Al", "N", "N", "Al", "N", "N", "N", "Al", "N", "Al", "N", "N", "Al", "Al", "Y", "Y", "Y", "Y", "Mg", "Mg", "Mg", "Mg", "Mg", "Mg", "Mg", "Y", "Y", "Mg", "Mg", "Y", "Y", "Mg", "Mg", "Mg", "Mg", "Mg", "Mg", "Y", "Y", "Mg", "Mg", "Y", "Y"], "cartesian_positions_angstrom": [[6.137, 5.249, -16.303], [3.182, 5.249, -16.303], [1.554, 7.722, -15.649], [1.554, 2.786, -15.618], [3.198, 0.276, -14.494], [6.121, 0.276, -14.494], [1.553, 5.281, -13.802], [4.66, 3.275, -13.348], [4.659, 7.128, -13.285], [1.553, 8.154, -12.857], [1.554, 2.261, -12.803], [0.001, 3.065, -11.255], [3.104, 3.065, -11.255], [3.097, 8.044, -11.262], [0.009, 8.044, -11.263], [3.131, 9.962, -11.301], [6.187, 9.962, -11.301], [0.001, 4.986, -11.267], [3.105, 4.986, -11.267], [1.553, 0.626, -10.356], [4.659, 5.607, -10.321], [4.659, 0.583, -10.333], [1.553, 5.551, -10.306], [4.659, 2.475, -10.334], [4.659, 7.507, -10.299], [1.553, 7.438, -10.295], [1.553, 2.537, -10.251], [4.659, 3.086, -8.534], [1.553, 9.963, -8.552], [4.659, 4.989, -8.535], [4.659, 9.963, -8.532], [1.553, 8.063, -8.522], [1.553, 4.99, -8.511], [4.659, 8.072, -8.51], [1.553, 3.097, -8.484], [3.103, 0.603, -7.634], [0.003, 0.603, -7.634], [3.109, 5.578, -7.622], [6.208, 5.578, -7.622], [6.211, 7.476, -7.621], [3.107, 7.476, -7.621], [3.114, 2.5, -7.618], [6.204, 2.5, -7.618], [3.105, 0.015, -5.835], [3.106, 8.064, -5.829], [3.107, 4.988, -5.83], [3.108, 3.089, -5.827], [6.213, 0.015, -5.835], [6.212, 8.064, -5.829], [6.21, 4.988, -5.83], [6.21, 3.089, -5.827], [1.553, 7.475, -4.931], [1.553, 5.576, -4.931], [1.553, 2.501, -4.931], [1.553, 0.602, -4.931], [4.659, 7.475, -4.931], [4.659, 5.576, -4.931], [4.659, 2.501, -4.931], [4.659, 0.602, -4.931], [4.659, 0.014, -3.138], [4.659, 8.062, -3.138], [4.659, 4.988, -3.138], [4.659, 3.089, -3.138], [1.553, 0.014, -3.138], [1.553, 8.062, -3.138], [1.553, 4.988, -3.138], [1.553, 3.089, -3.138], [3.106, 7.475, -2.242], [3.106, 5.576, -2.242], [3.106, 2.501, -2.242], [3.106, 0.602, -2.242], [6.212, 7.475, -2.242], [6.212, 5.576, -2.242], [6.212, 2.501, -2.242], [6.212, 0.602, -2.242], [6.212, 0.014, -0.448], [6.212, 8.062, -0.448], [6.212, 4.988, -0.448], [6.212, 3.089, -0.448], [3.106, 0.014, -0.448], [3.106, 8.062, -0.448], [3.106, 4.988, -0.448], [3.106, 3.089, -0.448], [4.659, 7.475, 0.448], [4.659, 5.576, 0.448], [4.659, 2.501, 0.448], [4.659, 0.602, 0.448], [1.553, 7.475, 0.448], [1.553, 5.576, 0.448], [1.553, 2.501, 0.448], [1.553, 0.602, 0.448], [1.553, 0.014, 2.242], [1.553, 8.062, 2.242], [1.553, 4.988, 2.242], [1.553, 3.089, 2.242], [4.659, 0.014, 2.242], [4.659, 8.062, 2.242], [4.659, 4.988, 2.242], [4.659, 3.089, 2.242], [6.212, 7.475, 3.138], [6.212, 5.576, 3.138], [6.212, 2.501, 3.138], [6.212, 0.602, 3.138], [3.106, 7.475, 3.138], [3.106, 5.576, 3.138], [3.106, 2.501, 3.138], [3.106, 0.602, 3.138], [3.106, 0.014, 4.931], [3.106, 8.062, 4.931], [3.106, 4.988, 4.931], [3.106, 3.089, 4.931], [6.212, 0.014, 4.931], [6.212, 8.062, 4.931], [6.212, 4.988, 4.931], [6.212, 3.089, 4.931], [1.554, 7.475, 5.834], [1.552, 5.577, 5.829], [1.551, 2.502, 5.831], [1.549, 0.602, 5.828], [4.657, 7.475, 5.834], [4.66, 5.577, 5.829], [4.66, 2.502, 5.831], [4.663, 0.602, 5.828], [4.674, 9.958, 7.616], [1.538, 9.958, 7.616], [4.666, 4.989, 7.62], [1.546, 4.989, 7.62], [1.549, 3.092, 7.625], [4.663, 3.092, 7.625], [4.657, 8.061, 7.635], [1.555, 8.061, 7.635], [3.106, 0.619, 8.462], [3.106, 5.58, 8.511], [3.106, 2.505, 8.51], [0.0, 5.575, 8.524], [0.0, 7.466, 8.53], [3.106, 7.486, 8.555], [6.212, 0.593, 8.546], [0.0, 2.497, 8.543], [3.106, 0.098, 10.22], [3.106, 4.91, 10.252], [0.0, 4.986, 10.326], [6.212, 8.037, 10.326], [3.106, 3.031, 10.322], [0.0, 9.938, 10.363], [0.0, 3.096, 10.327], [3.106, 8.129, 10.361], [1.575, 5.536, 11.229], [1.515, 7.454, 11.271], [4.637, 5.536, 11.23], [4.698, 7.454, 11.271], [1.556, 0.569, 11.275], [4.656, 0.569, 11.275], [4.673, 2.494, 11.317], [1.54, 2.494, 11.317], [3.106, 9.47, 12.853], [3.106, 5.675, 12.98], [6.212, 4.427, 13.599], [6.212, 0.87, 13.516], [3.107, 2.666, 13.952], [4.806, 7.666, 14.818], [1.412, 7.666, 14.821], [3.11, 0.262, 15.841], [3.111, 5.126, 15.966], [4.742, 2.7, 16.496], [1.477, 2.7, 16.496], [0.004, 9.583, 17.243], [0.004, 5.772, 17.27], [3.11, 7.696, 17.422], [0.004, 2.724, 19.059], [3.11, 4.582, 19.2], [3.11, 0.889, 19.121], [4.643, 7.7, 19.923], [1.578, 7.7, 19.923], [0.005, 0.238, 20.805], [0.005, 5.213, 20.82], [1.59, 2.721, 21.745], [4.631, 2.721, 21.745], [3.111, 9.553, 22.477], [3.111, 5.849, 22.513], [0.005, 7.708, 22.608], [3.111, 2.725, 24.273], [0.005, 4.591, 24.331], [0.005, 0.849, 24.368]]}}], "notes_on_the_results": {"notes": ["the search could add or remove atoms at the chemical potentials given, as if from a reservoir, and the interface energy includes what that gained; had the two crystals been their only source, with pure elements left over, the same cells would give 1.37 J/m², or less if those elements reacted in turn"]}, "run_times": ["structure search with the learned potential PET-MAD, 2 runs (93 to 184 atoms): 397 to 647 s each on 16 vCPUs (Intel Xeon).", "r²SCAN relaxation in our DFT code, 2 runs (93 to 184 atoms): 262 to 334 s each on 16 vCPUs (Intel Xeon).", "r²SCAN single point in our DFT code (93 atoms): 353 s on 16 vCPUs (Intel Xeon).", "r²SCAN single point in our DFT code (184 atoms): 271 s on 16 vCPUs (Intel Xeon)."]}